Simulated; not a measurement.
{"formula": "LaIn2Pb", "space_group": "P4/mmm", "property": "plasma frequency and Fermi velocity", "method": {"name": "r²SCAN", "program": "The DFT code and BoltzTraP2 26.3.1", "known_error": "In our tests on 28 metals, its plasma frequencies missed the measured ones by 13% in the median and were mostly too high, most of all in the magnets Fe and FeSn, at 1.7 and 2.6 times the measured."}, "notes": ["BoltzTraP2 interpolated the bands from 1144 irreducible k-points. The sums over the Fermi surface are at 300 K, without spin–orbit coupling. The plasma frequency is Drude's, unscreened. All electrons are taken to have one mean free path λ, which isn't calculated. Correlations that make electrons heavier are left out."], "values": {"plasma_frequency_eV": 6.33, "rms_fermi_velocity_1e5_m_per_s": 9.28, "resistivity_times_mean_free_path_1e-16_ohm_m2": 12.3, "lowest_plasma_frequency_eV": 6.22, "highest_plasma_frequency_eV": 6.55, "resistivity_times_mean_free_path_along_best_axis_1e-16_ohm_m2": 11.6, "resistivity_times_mean_free_path_along_worst_axis_1e-16_ohm_m2": 12.7}, "structure": {"cell": {"a": 4.76, "c": 4.966}, "sites": [["La", "1a", 0, 0, 0], ["In", "2e", 0, 0.5, 0.5], ["Pb", "1c", 0.5, 0.5, 0]], "relaxed_in": "r²SCAN", "starting_structure": "a calculated one from the Alexandria database"}, "ground_state": {"method": "r²SCAN", "program": "dft", "energy_above_hull_meV_per_atom": 4, "magnetic_order": "none"}, "notes_on_the_results": {"notes": ["The plasma frequency is 6.22 eV in the ab plane and 6.55 along c, with a root mean square of 6.33. On their own k-mesh, these sums have 0.50 states per eV and atom at the Fermi level.", "The resistivity times λ is 12.7 × 10⁻¹⁶ Ω m² in the ab plane and 11.6 along c, with a harmonic mean of 12.3."]}, "run_times": {"this_property": ["r²SCAN single point with band energies, 6 runs (4 atoms, 392 k-points): from 10 s (bands at 75 k-points) to 19 s (bands at 320 k-points) on 4 vCPUs (Intel Xeon), summing to 86 s.", "r²SCAN single point with band energies (4 atoms, 392 k-points, bands at 1,144 k-points): 13 s on 16 vCPUs (Intel Xeon).", "BoltzTraP2, band interpolation and Boltzmann transport, 4 runs (4 atoms, 4 bands): from 5 s (75 irreducible k-points) to 16 s (1,144 irreducible k-points) on 4 vCPUs, summing to 44 s.", "Together these used 12 vCPU-minutes."]}}